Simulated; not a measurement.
{"formula": "Ta2VPd8", "space_group": "C2/m", "property": "relaxed structure and formation energy", "method": {"name": "r²SCAN", "program": "dft", "known_error": "On magnetic metals in our tests, it missed measured formation enthalpies by 0.08 eV per atom and volumes by 2% on average. Its competing phases and elements may have used any of our builds. Put on one zero, their energies agreed within 0.13 meV per atom in nine of ten, but about one magnetic run in fifty ended in another state."}, "notes": ["A learned potential took the relaxation's first steps, and DFT finished it. No distortion of lower symmetry was looked for, except any that an order of spins or orbitals brings, so the crystal may be unstable against one.", "The values with spin–orbit coupling rest on a further run, with no atom moved and the spins started along c. All the others leave it out.", "The hull is built from a list of measured and predicted phases of these elements, in the same method. Most of those were relaxed by a learned potential and then loosely by DFT, which in a few left the potential's cell as it was.", "In our tests the cohesive energies of 22 transition metals missed by 0.4 eV per atom on average, and a compound carries its elements' errors in proportion.", "The states at the Fermi level are averaged over about 0.1 eV.", "A label such as Pd1 counts that element's sites, in the structure's order.", "The formation energy is relative to bcc Ta, bcc V and fcc Pd (ferromagnetic in r²SCAN, unlike the real metal; the moments lower that metal by about 10 meV per Pd atom).", "Our list of phases has no other structure of this formula, so none was compared.", "r²SCAN can give a metal moments that are too large, or that the real one lacks, and can choose the wrong order."], "values": {"formation_energy_eV_per_atom": -0.352, "energy_above_hull_meV_per_atom": 83, "cohesive_energy_eV_per_atom": 5.21, "band_gap_eV": 0.0, "states_at_fermi_level_per_eV_per_atom": 0.62, "unenhanced_sommerfeld_coefficient_mJ_per_K2_per_mol_of_atoms": 1.45, "density_g_per_cm3": 12.45, "volume_Å3_per_atom": 15.33, "magnetic_order": "antiferromagnetic", "kind_of_order_is_decided_in_this_method": true, "net_moment_μB_per_formula_unit": 0.0, "formation_energy_with_spin_orbit_eV_per_atom": -0.352, "band_gap_with_spin_orbit_eV": 0.0, "states_at_fermi_level_with_spin_orbit_per_eV_per_atom": 0.62, "dimensions_of_bonding": 3, "is_polar": false, "nearest_neighbours_Å": {"Ta–Pd": 2.66, "V–Pd": 2.73}, "neighbours": {"Ta": "10 Pd at 2.66 to 2.83 Å and 2 Ta at 3.16 Å [cuboctahedron]", "V": "12 Pd at 2.73 to 2.83 Å [cuboctahedron]", "Pd1": "3 Ta (2 at 2.68 and 1 at 2.83 Å), 8 Pd at 2.75 to 3.05 Å and 1 V at 2.75 Å [cuboctahedron]", "Pd2": "3 Ta (1 at 2.67 and 2 at 2.73 Å), 1 V at 2.73 Å and 8 Pd at 2.74 to 2.85 Å [cuboctahedron]", "Pd3": "3 Ta (2 at 2.70 and 1 at 2.81 Å), 7 Pd at 2.75 to 2.86 Å and 2 V at 2.83 Å [cuboctahedron]", "Pd4": "1 Ta at 2.66 Å, 9 Pd at 2.74 to 2.97 Å and 2 V at 2.81 Å [cuboctahedron]"}, "shortest_distances_of_other_pairs_Å": {"Ta–V": 3.83, "V–V": 3.98}, "lowest_mixture_of_other_formulas": [{"formula": "TaPd3", "space_group": "I4/mmm", "share_of_atoms": 0.727, "formation_energy_eV_per_atom": -0.481, "structure_is_from": "the Materials Project"}, {"formula": "VPd2", "space_group": "Immm", "share_of_atoms": 0.273, "formation_energy_eV_per_atom": -0.314, "structure_is_from": "the Materials Project"}], "energy_above_that_mixture_meV_per_atom": 83}, "structure": {"cell": {"a": 13.981, "b": 3.976, "c": 6.404, "beta": 108.61}, "sites": [["Ta", "4i", 0.2806, 0, 0.3407], ["V", "2a", 0, 0, 0], ["Pd", "4i", 0.0988, 0, 0.4467], ["Pd", "4i", 0.1786, 0, 0.9107], ["Pd", "4i", 0.3556, 0, 0.8029], ["Pd", "4i", 0.4576, 0, 0.2673]], "relaxed_in": "r²SCAN", "before_relaxation": {"source": "a calculated one from the Alexandria database", "space_group": "C2/m", "cell": {"a": 14.105, "b": 4.002, "c": 6.418, "beta": 108.37}, "sites": [["Ta", "4i", 0.2812, 0, 0.3427], ["V", "2a", 0, 0, 0], ["Pd", "4i", 0.0986, 0, 0.4448], ["Pd", "4i", 0.1779, 0, 0.9103], ["Pd", "4i", 0.3563, 0, 0.805], ["Pd", "4i", 0.4582, 0, 0.2646]]}}, "run_times": {"relaxation_and_ground_state": ["The learned potential PET-OMat, first guess at the structure, which DFT may not use (11 atoms): 10 s on 4 vCPUs (AMD EPYC).", "r²SCAN single point, 2 runs (11 atoms): 12 s (72 k-points, spin-polarised) and 13 s (288 k-points, light settings) on 4 vCPUs (AMD EPYC).", "r²SCAN single point, 9 runs (spin-polarised): from 19 s (11 atoms, 288 k-points, light settings) to 80 s (22 atoms, 144 k-points, light settings) on 16 vCPUs, summing to 6.1 min.", "r²SCAN relaxation, 2 runs (spin-polarised): 49 s (11 atoms, 240 k-points, 6 steps) and 3.4 min (22 atoms, 294 k-points, 5 steps) on 16 vCPUs (Intel Xeon).", "r²SCAN single point with band energies, 2 runs (22 atoms, 294 k-points, spin-polarised): 4.0 min (bands at 210 k-points) and 6.0 min (bands at 211 k-points) on 16 vCPUs (Intel Xeon).", "r²SCAN single point with density of states (22 atoms, 4×4×4 k-mesh, 8×8×8 k-mesh for the density of states, spin-polarised): 1.7 min on 16 vCPUs (Intel Xeon).", "r²SCAN+SOC single point with density of states (22 atoms, 4×4×4 k-mesh, 8×8×8 k-mesh for the density of states): 9.1 min on 16 vCPUs (Intel Xeon).", "Together these used 8.3 vCPU-hours."]}}